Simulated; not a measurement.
{"formula": "DyCoGe", "space_group": "Pnma", "property": "orbital make-up of the electronic states", "method": {"name": "r²SCAN, with Löwdin's projections of the states", "program": "our DFT code", "known_error": "In our tests on 61 crystals, our DFT code and VASP agreed within 0.05 eV on a centre and 1 point on a share nine times in ten, but another choice of orbitals often changes a share by 10 to 60% of itself, and typically moves a centre by 0.1 eV, or by 0.3 for an early metal's d and 0.7 for a metal's p."}, "notes": ["Our DFT code projects the states on free atoms' orbitals, made orthogonal by Löwdin's method, and our own script averages over energy, so counts and shares are approximate.", "A shell's centre is the mean energy of the middle 80% of its filled states, over all its element's atoms, and its marks are the means around their 10% and 90% points. Its count includes its share of the bonds, so a formally empty shell has one too.", "Energies are from the Fermi level, and states are counted down to −12 eV, or −17 for Dy 5d, Ge 4s and Ge 4p. A shell may have gaps between its marks, so its centre is a mean and needn't be a level. Weight in a distant band can pull a mark far out, and the centre too.", "Densities of states are of both spins, and are converged to about 5%, except beside narrow peaks and in dips. Those at the Fermi level are averaged over about 0.1 eV, so beside a steep edge they take in its tail.", "The rest of the states lies in shells that aren't named, such as most elements' outer s, or in no orbital, as between the atoms. Most metals' empty p shells aren't projected on, so their neighbours' counts and shares take in part of that weight.", "The d shell of Dy is wide enough to take in part of the neighbours' states, so its weight in the filled states and at the Fermi level can be too high.", "The remaining notes are on the crystal's structure and ground state.", "A real form can lie above another if it is made at high pressure or temperature. DFT can also misrank two forms, as r²SCAN puts rutile above anatase, and hcp Co above bcc.", "Dy is calculated as trivalent, with its 4f electrons held in the core, so their moment and levels are left out. Its PAW file is pslibrary's, regenerated with an added f projector that was set by agreement with VASP.", "r²SCAN puts the magnetic metals Cr, Fe and Co too low in energy beside many of their compounds, so one that has been made can seem unstable, most of all where that element is among its competing phases.", "A non-collinear magnetic order, of which none was calculated, may be lower.", "r²SCAN can give a metal moments that are too large, or that the real one lacks, and can choose the wrong order."], "caution": "The crystal's structure or ground state is in some doubt; see the notes after the results.", "values": {"filled_shells": {"Dy 5d": {"electrons_per_atom": 2.3, "centre_eV": -2.47, "lower_mark_eV": -7.4, "upper_mark_eV": -0.5}, "Co 3d": {"electrons_per_atom": 7.8, "centre_eV": -1.96, "lower_mark_eV": -3.4, "upper_mark_eV": -0.6}, "Ge 4s": {"electrons_per_atom": 1.3, "centre_eV": -9.04, "lower_mark_eV": -9.9, "upper_mark_eV": -6.2}, "Ge 4p": {"electrons_per_atom": 3.2, "centre_eV": -2.91, "lower_mark_eV": -4.7, "upper_mark_eV": -0.8}}, "states_at_the_fermi_level_per_eV_per_atom": 0.45, "mean_states_per_eV_per_atom_in_ranges_from_the_fermi_level": {"−1.5 to 0 eV": 1.01, "−0.3 to 0 eV": 0.5, "0 to 0.3 eV": 0.46, "0 to 1.5 eV": 0.53}, "shares_at_the_fermi_level_percent": {"Co 3d": 44, "Dy 5d": 31, "Ge 4p": 18, "Ge 4s": 1, "the rest": 6}, "states_at_the_fermi_level_per_eV_per_atom_of_its_element": {"Dy 5d": 0.41, "Co 3d": 0.6, "Ge 4s": 0.017, "Ge 4p": 0.24}}, "structure": {"cell": {"a": 6.965, "b": 4.243, "c": 7.167}, "sites": [["Dy", "4c", 0.0151, 0.25, 0.2013], ["Co", "4c", 0.3458, 0.25, 0.9374], ["Ge", "4c", 0.204, 0.25, 0.6014]], "relaxed_in": "r²SCAN", "starting_structure": "a calculated one from the Materials Project"}, "ground_state": {"method": "r²SCAN", "program": "our DFT code", "energy_above_hull_meV_per_atom": 17, "magnetic_order_without_4f_moments": "antiferromagnetic"}, "notes_on_the_results": {"notes": ["Within 1.5 eV of the Fermi level the density of states, per eV and atom and averaged over about 0.1 eV, is highest (1.31) at −1.00 eV. Within 1.5 eV of the Fermi level it is lowest (0.24) at +0.35 eV.", "The remaining notes are on the crystal's structure and ground state.", "The crystal lies 17 meV per atom above another structure of this formula, one built by analogy with a form of CeCoGe, in space group P4/nmm.", "In its magnetic order, a distortion strains the crystal by up to 0.4% and shifts atoms by up to 0.02 Å, which is averaged out in the structure that is given."]}, "run_times": {"this_property": ["Our DFT code, r²SCAN single point with density of states (24 atoms, 5×5×5 k-mesh, 720-point k-mesh for the density of states, spin-polarised): 6.7 min on 16 vCPUs (AMD EPYC)."]}}